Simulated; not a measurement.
{"formula": "PtS2", "space_group": "P-3m1", "property": "phonon spectrum", "method": {"name": "harmonic phonons by finite displacements in r²SCAN+rVV10", "program": "The DFT code for the forces and phonopy 4.13 for the interpolation, with our own scripts for the force constants and sums", "known_error": "In our tests of r²SCAN on insulators without moments, the highest optical frequency at Γ, without any longitudinal shift, was typically 1.3% from the measured one (91 crystals) and the entropy at 298 K 1.2% (62), with nine in ten within about 6 and 4%, but one soft polar mode was 30% too low."}, "notes": ["The force constants are from frozen waves at 13 distinct wavevectors, on a superlattice that is at least 14 Å across.", "The LO–TO splitting is from Born charges and ε∞ found by perturbation theory with r²SCAN.", "The sums over the modes are given whether or not the crystal survives to each temperature, and leave out anharmonicity and thermal expansion.", "An instability between the calculated wavevectors could be missed, as could a weak one to a uniform strain.", "The Debye temperature is that of a Debye spectrum with the same mean frequency, and can lie far from the usual one, which rests on the sound waves.", "The dispersion's lines are in the reciprocal axes of the conventional cell, and run from Γ up to the wave that doubles the primitive cell. A point with * is interpolated, which is least sure for the lowest branches, and can make a real mode imaginary. At ζ = 0 the longitudinal modes have their shift for that direction.", "The values leave out spin–orbit coupling."], "caution": "The crystal's structure or ground state is in some doubt; see the notes after the results.", "values": {"has_imaginary_modes": false, "highest_frequency_cm-1": 371, "optical_frequencies_at_gamma_cm-1": [305, 305, 310, 310, 327, 344], "frequencies_at_zone_boundary_cm-1": {"A": [34, 34, 35, 301, 301, 335, 335, 336, 343], "L": [109, 133, 197, 277, 291, 312, 321, 349, 359], "M": [114, 137, 198, 276, 286, 324, 338, 339, 356]}, "dispersion_cm-1": {"(ζ, 0, 0)": {"ζ = 0": [0, 0, 0, 305, 305, 310, 327, 327, 344], "ζ = 1/8*": [25, 41, 69, 307, 310, 310, 326, 328, 350], "ζ = 1/4": [62, 86, 133, 301, 305, 321, 326, 332, 359], "ζ = 3/8*": [98, 122, 180, 285, 294, 325, 333, 335, 360], "ζ = 1/2": [114, 137, 198, 276, 286, 324, 338, 339, 356]}, "(ζ, ζ, 0)": {"ζ = 0": [0, 0, 0, 305, 305, 310, 327, 327, 344], "ζ = 1/6*": [62, 107, 146, 298, 308, 321, 326, 327, 362], "ζ = 1/4": [97, 151, 181, 286, 302, 309, 321, 327, 368], "ζ = 1/3*": [110, 177, 177, 290, 290, 302, 320, 320, 371], "ζ = 1/2": [114, 137, 198, 276, 286, 324, 338, 339, 356]}, "(0, 0, ζ)": {"ζ = 0": [0, 0, 0, 305, 305, 310, 310, 328, 344], "ζ = 1/8*": [14, 14, 14, 303, 303, 316, 316, 329, 344], "ζ = 1/4": [25, 25, 25, 301, 301, 325, 325, 331, 344], "ζ = 3/8*": [32, 32, 33, 301, 301, 332, 332, 335, 344], "ζ = 1/2": [34, 34, 35, 301, 301, 335, 335, 336, 343]}}, "density_of_states": {"bin_width_cm-1": 20, "percent_of_modes": [0, 2, 2, 3, 4, 7, 4, 3, 3, 5, 0, 0, 0, 1, 12, 19, 22, 4, 8]}, "mean_frequency_cm-1": 253, "mean_frequency_by_element_cm-1": {"Pt": 153, "S": 304}, "debye_temperature_of_the_mean_frequency_K": 486, "widest_gap_cm-1": 78, "branch_groups": [{"branches": 3, "range_cm-1": [0, 198], "kinetic_energy_percent": {"Pt": 84, "S": 16}}, {"branches": 6, "range_cm-1": [276, 371], "kinetic_energy_percent": {"S": 92}}], "zero_point_energy_meV_per_atom": 47.1, "vibrational_free_energy_meV_per_atom": {"50 K": 47, "100 K": 44, "200 K": 32, "298 K": 10, "600 K": -96, "1000 K": -295}, "vibrational_entropy_J_per_K_mol_atoms": {"50 K": 2.3, "100 K": 6.9, "200 K": 16.9, "298 K": 25.0, "600 K": 41.2, "1000 K": 53.7}, "isochoric_heat_capacity_J_per_K_mol_atoms": {"50 K": 3.9, "100 K": 10.1, "200 K": 18.6, "298 K": 21.7, "600 K": 24.1, "1000 K": 24.6}, "isochoric_specific_heat_at_298_K_J_per_g_K": 0.251, "mean_on_site_force_constant_N_per_m": {"Pt": 348, "S": 183}, "rms_displacement_along_one_axis_at_298_K_Å": {"Pt": 0.081, "S": 0.09}, "rms_displacement_along_one_axis_at_0_K_Å": {"Pt": 0.029, "S": 0.046}, "rms_displacement_by_axis_at_298_K_Å": {"Pt": {"c": 0.111, "perpendicular to c": 0.06}, "S": {"c": 0.112, "perpendicular to c": 0.077}}}, "measured": ["The measured heat capacity is 21.97 J/(K·mol of atoms), at 298.15 K, from a thermochemical table (quoted by the CRC Handbook of Chemistry and Physics, 2000).", "The measured standard entropy is 24.9 J/(K·mol of atoms), at 298.15 K, from a thermochemical table (quoted by the CRC Handbook of Chemistry and Physics, 2000).", "A measured heat capacity is at constant pressure, and so tends to lie above one at constant volume. It also includes any share of the spins and of the conduction electrons.", "A measured entropy includes any share of the spins and of the conduction electrons, and what expansion adds, which a value at a fixed volume leaves out.", "Measured: heat capacity 65.9 J/(mol K) (298.15 K).", "Measured: heat capacity 65.9 J/(mol K), or 22 J/(K·mol of atoms) (298.15 K).", "Measured on PtS2 (P-3m1): highest zone-centre phonon 343 cm⁻¹ (film, Raman).", "Measured: standard entropy 74.7 J/(mol K), or 24.9 J/(K·mol of atoms) (298.15 K, evaluated compilation).", "Measured: standard entropy 74.68 J/(mol K), or 24.89 J/(K·mol of atoms) (298 K)."], "structure": {"cell": {"a": 3.552, "c": 5.128}, "sites": [["Pt", "1a", 0, 0, 0], ["S", "2d", "1/3", "2/3", 0.2391]], "relaxed_in": "r²SCAN+rVV10", "starting_structure": "a calculated one from the Open Quantum Materials Database"}, "ground_state": {"method": "r²SCAN+rVV10", "program": "dft", "energy_above_hull_meV_per_atom": 0, "magnetic_order": "none"}, "notes_on_the_results": {"notes": ["The optical frequencies at Γ are without the shift of the longitudinal modes, which takes none above the highest.", "The zone's boundary is listed only where a wave doubles the cell. The softest mode there has 79% of its kinetic energy on Pt and 21% on S, and moves the atoms mostly perpendicular to c.", "The remaining notes are on the crystal's structure and ground state.", "The crystal's relaxation began in space group C2/m with 3 atoms in the primitive cell, and ended within 0.03 Å of the higher symmetry of space group P-3m1.", "At its size, the gap in r²SCAN+rVV10 is typically 20 to 40% too narrow, by our tests, and can be under half the real one."]}, "run_times": {"this_property": ["r²SCAN+rVV10 single point, 5 runs (3 atoms, 1,152 k-points): 11 to 27 s each on 4 vCPUs (AMD EPYC), summing to 1.8 min.", "r²SCAN+rVV10 single point, 38 runs: from 10 s (6 atoms, 576 k-points) to 32 s (12 atoms, 288 k-points) on 16 vCPUs (AMD EPYC), summing to 12 min.", "r²SCAN DFPT permittivity and Born charges with their ground state (3 atoms, 450 k-points, 1,323-point k-mesh for the density and further k-points of its own for the field's response): 23 s on 4 vCPUs (AMD EPYC).", "phonopy, phonon spectrum and thermal properties from given force constants (3 atoms): 2 s on 4 vCPUs (Intel Xeon).", "phonopy, phonon density of states from given force constants (3 atoms): 3 s on 4 vCPUs (Intel Xeon).", "phonopy, phonon dispersion from given force constants (3 atoms): 1 s on 4 vCPUs (Intel Xeon).", "Together these used 3.3 vCPU-hours."]}}